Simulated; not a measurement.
{"formula": "Zn3BeTe4", "space_group": "P-43m", "property": "large polarons", "method": {"name": "r²SCAN+rVV10, by Fröhlich's model and Feynman's solution of it, from the band masses, the Born charges and the vibrations at Γ, with the response to a field in r²SCAN", "program": "dft", "known_error": "In our tests on six simple semiconductors and halides, the electrons' coupling lay within 20% of the value that follows from measurements in five (listed by Devreese, arXiv:cond-mat/0004497) and was half of it in CuCl (whose measured phonon we took from memory), and holes, edges of d or f bands and compounds of Pb, Bi or Po weren't tested."}, "notes": ["Spin–orbit coupling is left out. Where the edge is made of the p, d or f levels of Te, it can change a mass severalfold, and the other values change with the mass.", "Masses are in electron masses, at the polar phonons' energy from each band edge, and α is the Fröhlich coupling. The model leaves out short-range forces, which can trap a carrier whatever its α.", "The remaining notes are on the crystal's structure and ground state.", "The gap in r²SCAN+rVV10 is typically 20 to 30% too narrow, by our tests.", "With spin–orbit coupling a gap in r²SCAN+rVV10 is usually too narrow, so it needn't be nearer the real one than the gap without."], "values": {"electron_frohlich_coupling": null, "electron_polaron_binding_meV": null, "electron_polaron_mass_m_e": null, "hole_frohlich_coupling": 0.498, "hole_polaron_binding_meV": 14, "hole_polaron_mass_m_e": 0.6, "mean_longitudinal_polar_phonon_meV": 29}, "structure": {"cell": {"a": 5.972}, "sites": [["Zn", "3c", 0, 0.5, 0.5], ["Be", "1a", 0, 0, 0], ["Te", "4e", 0.2393, 0.2393, 0.2393]], "relaxed_in": "r²SCAN+rVV10", "starting_structure": "a calculated one, made by putting other elements into a structure from the Materials Project or the Crystallography Open Database and relaxing it with the learned potential PET-OMat"}, "ground_state": {"method": "r²SCAN+rVV10", "program": "dft", "energy_above_hull_meV_per_atom": 12, "magnetic_order": "none"}, "notes_on_the_results": {"notes": ["ε∞ is 7.58 and ε₀ is 9.84, and 1/ε∞ − 1/ε₀, as a mean over directions, is 0.0302. The longitudinal polar modes that screen most lie between 25 and 53 meV.", "Electrons, at R: the conductivity mass is 0.25, and α uses ⟨√m⟩² = 0.23, over 3 bands. Summed over the polar modes, α is 0.32, and with a mean phonon of 29 meV the length √(ħ/2mω) is 23.9 Å. The polaron is bound by 9.4 meV, and its mass is 0.26. None of these numbers for the electrons counts as a value, since in r²SCAN+rVV10 another valley at Γ, or a flat stretch of the band, lies within 0.05 eV of their edge, and the model leaves that out.", "Holes, at Γ: the conductivity mass is 0.55, and α uses ⟨√m⟩² = 0.55, over 3 bands. Summed over the polar modes, α is 0.50, and with a mean phonon of 29 meV the length √(ħ/2mω) is 15.5 Å. The polaron is bound by 14.4 meV, and its mass is 0.60. With the band's anisotropy, the coupling is taken to add to the polaron's mass as α = 0.55 would in a round band. By direction and band, the masses run from about 0.11 to 2.5 or more, so one mass stands for them only roughly."]}, "run_times": {"this_property": ["r²SCAN+rVV10 finite-difference Γ-point phonons with their ground state (8 atoms, 5×5×5 k-mesh): 64 s on 4 vCPUs (Intel Xeon 6975P-C).", "r²SCAN DFPT permittivity and Born charges with their ground state (8 atoms, 5×5×5 k-mesh, 5×5×5 k-mesh for the density and further k-points of its own for the field's response): 41 s on 4 vCPUs (Intel Xeon 6975P-C).", "r²SCAN+rVV10 single point with band energies, 4 runs (8 atoms, 54 k-points): from 7 s (bands at 2 k-points) to 23 s (bands at 49 k-points) on 4 vCPUs (Intel Xeon), summing to 60 s.", "Together these used 11 vCPU-minutes."]}}